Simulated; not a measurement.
{"formula": "MnPtSn", "space_group": "F-43m", "property": "relaxed structure and ground state", "method": {"name": "r²SCAN+rVV10", "program": "dft", "spin_orbit_shift_from": {"band gap": "r²SCAN+rVV10+SOC", "formation energy": "r²SCAN+rVV10+SOC"}, "in_general": "The crystal is relaxed with density functional theory in a plane-wave PAW code, using r²SCAN+rVV10, with spin. That is r²SCAN, a meta-GGA functional, with the nonlocal rVV10 term for dispersion forces. DFT starts from a learned potential's guess (PET-MAD or PET-OMat) where that lies near the starting structure, and from the starting structure too where the guess goes far. A few collinear magnetic orders are tried wherever a moment survives, and the relaxation keeps the starting symmetry unless such an order lowers it. All this is at 0 K, for perfectly ordered crystals, without zero-point energy, spin–orbit coupling or a Hubbard U.", "caveats": ["In our tests, without rVV10, r²SCAN made most magnetic metals' net moments too large, a few by over half. A weak moment can be several times too large, and even a large one may not be real."]}, "notes": ["In our tests, without rVV10, r²SCAN made most magnetic metals' net moments too large, a few by over half. A weak moment can be several times too large, and even a large one may not be real."], "values": {"volume_Å3_per_atom": 19.67, "density_g_per_cm3": 10.38, "formation_energy_eV_per_atom": -0.54, "cohesive_energy_eV_per_atom": 4.89, "band_gap_eV": 0.0, "formation_energy_with_spin_orbit_eV_per_atom": -0.527, "band_gap_with_spin_orbit_eV": 0.0, "magnetic_order": "ferromagnetic", "net_spin_moment_μB_per_formula_unit": 3.93, "largest_atomic_spin_moment_μB": 4.05}, "structure": {"cell": {"a": 6.18}, "sites": [["Mn", "4a", 0, 0, 0], ["Pt", "4c", 0.25, 0.25, 0.25], ["Sn", "4b", 0.5, 0.5, 0.5]], "relaxed_in": "r²SCAN+rVV10", "starting_structure": "a measured one from the Crystallography Open Database", "before_relaxation": {"space_group": "F-43m", "cell": {"a": 6.263}, "sites": [["Mn", "4a", 0, 0, 0], ["Pt", "4c", 0.25, 0.25, 0.25], ["Sn", "4b", 0.5, 0.5, 0.5]]}}, "measured": ["Measured at an unlisted temperature: a = 6.263 Å (Masumoto and Watanabe, Transactions of the Japan Institute of Metals, 1973; COD 1522488). The relaxed volume is 3.9% smaller."], "notes_on_the_results": {"notes": ["Relaxed MnPtSn: space group F-43m, 3 atoms in the primitive cell, 19.67 Å³ per atom, 10.38 g/cm³", "Neighbours: Mn has 4 Pt at 2.68 Å and 6 Sn at 3.09 Å. Pt has 4 Sn at 2.68 Å and 4 Mn at 2.68 Å. Sn has 4 Pt at 2.68 Å and 6 Mn at 3.09 Å.", "Formation energy: −0.540 eV per atom, from antiferromagnetic δ-Mn (space group Im-3m, lower in r²SCAN+rVV10 than its usual form), fcc Pt (space group Fm-3m) and grey Sn (space group Fd-3m).", "Magnetism: ferromagnetic, with a net moment of 3.93 μB per formula unit (μ₀M = 0.775 T). The moments within atomic spheres, whose radii are about 0.4 of each atom's shortest bond and so grow with it, are Mn 4.05, Pt 0.04, Sn −0.09 μB.", "This is the lowest state found from five collinear starts. On the structure relaxed from parallel spins, rougher runs with fewer k-points give the states these energies in meV per Mn, by the share of Mn–Mn pairs that are opposed: parallel, 0; 1/4 at 4.37 Å and half at 6.18 Å, +4.6; half at 4.37 Å and all at 6.18 Å, +40; 2/3 at 4.37 Å and none at 6.18 Å, +51. With each relaxed and with the full k-points, the best other state lies 10.0 meV per Mn higher. The best other state turns over less often than the simplest orders do, as with two layers up and two down, or unevenly, as with one spin in four. The lowest of those simplest orders lies at +34 meV per Mn with the full k-points. The list leaves out further states, from +59 up.", "Band gap (r²SCAN+rVV10): none, so it is a metal. The density of states at the Fermi level, averaged over about 0.1 eV, is 0.56 per eV per atom. Its spin polarisation is 26%, in favour of the minority spin.", "In r²SCAN+rVV10 it is a metal with spin–orbit coupling and without it. The coupling lowers the density of states at the Fermi level by 0.03 per eV per atom, to 0.53.", "Spin moments in μB with the coupling (and without it, on the same k-mesh), started from the ground state's own along c: Mn 4.05 (4.06), net 3.93 (3.94) per formula unit. Orbital moments aren't counted.", "In r²SCAN+rVV10 the coupling raises the formation energy by 0.013 eV per atom, to −0.527."]}, "run_times": {"this_calculation": ["r²SCAN+rVV10 single point, 6 runs (spin-polarised): from 7 s (3 atoms, 6×6×6 k-mesh) to 25 s (12 atoms, 128 k-points, light settings) on 4 vCPUs (Intel Xeon), summing to 1.7 min.", "r²SCAN+rVV10 single point, 2 runs (spin-polarised): 18 s (6 atoms, 2,048 k-points) and 28 s (12 atoms, 1,024 k-points) on 16 vCPUs (Intel Xeon).", "r²SCAN+rVV10 relaxation (3 atoms, 9×9×9 k-mesh, spin-polarised, 4 steps): 12 s on 4 vCPUs (Intel Xeon).", "r²SCAN+rVV10 relaxation, 4 runs (spin-polarised): from 7 s (3 atoms, 15×15×15 k-mesh, 4 steps) to 13 s (3 atoms, 16×16×16 k-mesh, 4 steps) on 16 vCPUs, summing to 41 s.", "r²SCAN+rVV10 single point with band energies (3 atoms, 16×16×16 k-mesh, bands at 132 k-points, spin-polarised): 26 s on 4 vCPUs (Intel Xeon).", "r²SCAN+rVV10 single point with density of states (3 atoms, 13×13×13 k-mesh, spin-polarised): 15 s on 4 vCPUs (Intel Xeon).", "r²SCAN+rVV10+SOC single point with density of states (3 atoms, 13×13×13 k-mesh): 83 s on 16 vCPUs (Intel Xeon).", "Together these used 56 vCPU-minutes."]}}